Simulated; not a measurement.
{"title": "On YF₃(010), one Y atom takes 2 Br in exchange for the surface's halide", "sort": "ligand exchange", "process": "A model of a step in thermal atomic layer etching. Materials and reagents are varied systematically, so this pair needn't be a known or workable etch.", "surface": "YF₃(010). The reacting atom is one of the top Y atoms, chosen for its low coordination. It starts with 8 F as neighbours, of which no F is terminal.", "notation": "Each energy is that of its equation's right side less the left, so it's negative where energy is released. What isn't in square brackets is a gas.", "series": [{"series": "On fluorides and fluorinated surfaces, a metal atom takes 2 Br in exchange for the surface's halide", "what_changes": "the surface", "here": "YF₃(010)"}, {"series": "On YF₃(010), one Y atom takes 2 of an anionic ligand in exchange for the surface's halide", "what_changes": "the ligand", "here": "Br"}, {"series": "On YF₃(010), one Y atom takes one Br after another", "what_changes": "their number", "here": 2}], "method": {"slab": "The slab was cut from the crystal, at r²SCAN+rVV10's lattice, as a stoichiometric and nonpolar one whose ending the learned potential PET-MAD chose. Both its sides were relaxed in r²SCAN+rVV10 before its lowest atoms were held. For this record DFT relaxed all but the 36 held atoms of the slab's 144 (Y₃₆F₁₀₈), in a periodic cell of 13.02 by 13.46 Å at 71° (1.66 nm²) that is 30 Å high.", "dft": "Plane-wave PAW DFT in our DFT code, with a cutoff of 570 eV (around which the plane waves fade out), the Γ point alone, Gaussian smearing of 0.02 eV and a dipole correction. Each gas is one molecule in a box, at the same cutoff. Structures were converged on r²SCAN+rVV10's own forces, to 0.03 eV/Å unless a doubt says otherwise, by our optimiser, in which a learned potential only chooses the next point. Each energy is then a single point with a search for lower electronic states, magnetic ones included. The values in HSE06-D3(BJ), rev-vdW-DF2, RPBE and ωB97M-V are such single points on r²SCAN+rVV10's structures, and not those methods' own minima or saddles. RPBE has no dispersion term, so can put a state that dispersion binds, as it does a large adsorbed molecule, far too high.", "search": "Each changed surface was searched with the potential PET-MAD-S 1.6, learned from r²SCAN without spin, with D3(BJ) added, in 144 to 480 relaxations from random starts, short hot dynamics, ligands placed anew and hops of anions. Only forms in which every ligand is whole and bonded to the reacting atom, and no other metal atom has moved by over 1.6 Å, were counted. Those counts include a deeper search, from new starts and with more moves of anions, for the surface with 2 Br on its Y atom and 2 F fewer and the surface without its Y atom and 3 F. The vacancy was also searched without the limit on moves, which gained 0.1 eV at most. Molecules' shapes and spins were searched with the learned potential OrbMol-v2. DFT relaxed the lowest one or few of each, and its own lowest is given. A lower form may exist.", "crystal": "The bulk crystal is YF₃ in the space group Pnma, relaxed in r²SCAN+rVV10, with a 4×3×5 mesh of k-points."}, "known_errors": ["This sort missed our check against the temperatures at which chlorosilanes and TiCl₄ begin to etch fluoride powders, which tests only an order. Over 17 cases, the energy of an atom's whole removal from one flat face in r²SCAN+rVV10 put 28 of 38 like pairs (74%) in the measured order, where the mark was 75% and chance gives 50%. Those cases rest on seven slabs, and no other ligand or sort of surface was tested.", "A search with twice the effort and another seed led DFT to a form of one of the changed surfaces over 0.1 eV lower in 11 of 46 repeated cases (by up to 1.33 eV). Those repeats were made without any deeper search. On halides, slabs with 1.5 to 2.1 times the atoms changed 12 cases' energies by 0.076 eV on average (2.1% of their mean size), and by at most 0.22. VASP, on the same structures and where it found the same total moments, changed 26 cases' energies by 0.035 eV on average (1.3% of their mean size), and by at most 0.18. A finer k-mesh changed 24 cases' energies by 0.007 eV on average (0.2% of their mean size), and by at most 0.08.", "With two or more ligands on the atom, one search alone can miss a far lower form. ", "Molecules and crystals passed our check of the changes between like cases, against measured or tabulated enthalpies, which include the vibrations that these energies lack. r²SCAN+rVV10's mean errors, with their shares of the enthalpies' mean size, were 0.17 eV (5%) for 19 sublimations of halides, 0.10 eV (9%) for 13 gaseous dimers and adducts, 0.31 eV (33%) for 9 gas reactions that each exchange two to four F for Cl (half of it from InF₃ alone) and 0.33 eV (35%) for 4 reactions that form gaseous acetylacetonates. In the first two groups its values mostly lie above the enthalpies. On r²SCAN+rVV10's structures the four shares were 4, 8, 50 and 52% in HSE06-D3(BJ); 11, 10, 39 and 46% in rev-vdW-DF2; 43, 42, 41 and 53% in RPBE; 4, 5, 35 and 24% in ωB97M-V.", "Energies are electronic ones, extrapolated to no smearing, with no zero-point, thermal or entropy terms and no spin–orbit coupling. They hold for this slab and coverage, and the slab's size wasn't varied for this case.", "These are differences between minima. No barrier was calculated, nor any decomposition of the ligands, and each gas is the one written molecule, though some would condense or form larger ones."], "values": [{"quantity": "energy to take up the last ligand from its acid", "definition": "[the surface with 1 Br on its Y atom and 1 F fewer] + HBr → [the surface with 2 Br on its Y atom and 2 F fewer] + HF", "eV": {"r²SCAN+rVV10": 0.06, "HSE06-D3(BJ)": -0.1, "rev-vdW-DF2": 0.14, "RPBE": 0.36, "ωB97M-V": 0.01}, "agreement": "The 4 methods with dispersion disagree on the sign, and span 0.24 eV. RPBE, without dispersion, has the same sign as r²SCAN+rVV10."}, {"quantity": "energy for the atom to leave with its ligands", "definition": "[the surface with 2 Br on its Y atom and 2 F fewer] → [the surface without its Y atom and 3 F] + YFBr₂", "eV": {"r²SCAN+rVV10": 6.37, "HSE06-D3(BJ)": 5.95, "rev-vdW-DF2": 5.42, "RPBE": 2.89, "ωB97M-V": 6.55}, "agreement": "The 4 methods with dispersion agree on the sign, and span 1.13 eV, or 18% of r²SCAN+rVV10's value. RPBE, without dispersion, has the same sign as r²SCAN+rVV10."}, {"quantity": "energy for the atom to leave as its plain halide", "definition": "[the starting surface] → [the surface without its Y atom and 3 F] + YF₃", "eV": {"r²SCAN+rVV10": 6.57, "HSE06-D3(BJ)": 5.97, "rev-vdW-DF2": 5.6, "RPBE": 3.51, "ωB97M-V": 6.66}, "agreement": "The 4 methods with dispersion agree on the sign, and span 1.06 eV, or 16% of r²SCAN+rVV10's value. RPBE, without dispersion, has the same sign as r²SCAN+rVV10."}, {"quantity": "energy of the whole removal from this site", "definition": "[the starting surface] + 2 HBr → [the surface without its Y atom and 3 F] + YFBr₂ + 2 HF", "eV": {"r²SCAN+rVV10": 6.5, "HSE06-D3(BJ)": 5.77, "rev-vdW-DF2": 5.7, "RPBE": 3.58, "ωB97M-V": 6.59}, "agreement": "The 4 methods with dispersion agree on the sign, and span 0.89 eV, or 14% of r²SCAN+rVV10's value. RPBE, without dispersion, has the same sign as r²SCAN+rVV10."}, {"quantity": "energy of the whole removal from the bulk crystal", "definition": "[one Y atom's share of the bulk crystal] + 2 HBr → YFBr₂ + 2 HF", "eV": {"r²SCAN+rVV10": 4.75, "HSE06-D3(BJ)": 4.3, "rev-vdW-DF2": 4.22, "RPBE": 2.68, "ωB97M-V": 4.76}, "agreement": "The 4 methods with dispersion agree on the sign, and span 0.54 eV, or 11% of r²SCAN+rVV10's value. RPBE, without dispersion, has the same sign as r²SCAN+rVV10."}, {"quantity": "energy to take up the last ligand from another reagent", "definition": "[the surface with 1 Br on its Y atom and 1 F fewer] + SiBr₄ → [the surface with 2 Br on its Y atom and 2 F fewer] + SiFBr₃", "eV": {"r²SCAN+rVV10": -0.49, "HSE06-D3(BJ)": -0.5, "rev-vdW-DF2": -0.34, "RPBE": -0.1, "ωB97M-V": -0.52}, "agreement": "The 4 methods with dispersion agree on the sign, and span 0.18 eV, or 37% of r²SCAN+rVV10's value. RPBE, without dispersion, has the same sign as r²SCAN+rVV10."}, {"quantity": "energy of the whole removal from this site by that reagent", "definition": "[the starting surface] + 2 SiBr₄ → [the surface without its Y atom and 3 F] + YFBr₂ + 2 SiFBr₃", "eV": {"r²SCAN+rVV10": 5.4, "HSE06-D3(BJ)": 4.96, "rev-vdW-DF2": 4.74, "RPBE": 2.66, "ωB97M-V": 5.52}, "agreement": "The 4 methods with dispersion agree on the sign, and span 0.78 eV, or 14% of r²SCAN+rVV10's value. RPBE, without dispersion, has the same sign as r²SCAN+rVV10."}], "notes": ["With 2 Br, a ligand is mainly bonded to a neighbouring Y atom."], "states": {"about": "All of these are r²SCAN+rVV10's, unless a key names another method. An atom's number is its place in the cell, and a bonded neighbour is any atom within about 1.3 times the sum of the covalent radii. A slab's gap and edges are those of the whole thin slab at its k-points, surface states and underside included, so they aren't the material's own. Where a molecule has no bound empty level, its LUMO is a state of its box. The dipole is the whole cell's, and is positive where its positive end is on top. Numbers differ from state to state. Positions are those of the reacting atom, its ligands and their bonded neighbours, or of the atoms around a vacancy, with the vacuum along +z.", "each": [{"state": "the starting surface", "formula": "Y₃₆F₁₀₈", "bonded_neighbours_Å": {"Y27": "8 F at 2.22 to 2.46"}, "bonds_that_tie_it_to_the_surface_Å": {"Y27": [2.22, 2.22, 2.26, 2.27, 2.28, 2.32, 2.39, 2.46]}, "bader_charges_e": {"Y27": 2.43}, "gap_eV": {"r²SCAN+rVV10": 7.86, "HSE06-D3(BJ)": 9.2}, "band_edges_from_the_vacuum_eV": {"r²SCAN+rVV10": {"highest_filled": -9.48, "lowest_empty": -1.62}, "HSE06-D3(BJ)": {"highest_filled": -10.58, "lowest_empty": -1.39}}, "dipole_e_Å": 0.01, "positions_Å": "Y27 10.50 5.57 14.11; F57 12.57 6.51 14.15; F61 10.30 7.43 12.80; F67 8.23 6.51 14.16; F95 11.31 3.32 14.16; F101 11.38 5.33 11.98; F102 9.23 4.24 12.80; F124 10.25 7.39 15.37; F128 9.29 4.20 15.37"}, {"state": "the surface with 1 Br on its Y atom and 1 F fewer", "formula": "Y₃₆BrF₁₀₇", "other_starts_relaxed_by_dft_lie_higher_by_eV": [0.0], "bonded_neighbours_Å": {"Y27": "F127 2.22, F101 2.24, F57 2.28, F61 2.28, F100 2.30, F94 2.32, F123 2.48, Br144 2.89"}, "bonds_that_tie_it_to_the_surface_Å": {"Y27": [2.22, 2.24, 2.28, 2.28, 2.3, 2.32, 2.48]}, "ligands'_bonds_to_metal_atoms_Å": ["Br: Br144–Y11 2.92, Br144–Y27 2.89"], "rise_from_its_starting_place_Å": -0.01, "bader_charges_e": {"Y27": 2.39, "Br144": -0.72}, "gap_eV": {"r²SCAN+rVV10": 6.01, "HSE06-D3(BJ)": 6.84}, "dipole_e_Å": -0.16}, {"state": "the surface with 2 Br on its Y atom and 2 F fewer", "formula": "Y₃₆Br₂F₁₀₆", "other_starts_relaxed_by_dft_lie_higher_by_eV": [0.0, 0.0, 0.05], "bonded_neighbours_Å": {"Y27": "F126 2.21, F100 2.27, F57 2.29, F99 2.30, F61 2.31, F93 2.33, F122 2.58, Br144 2.89, Br143 3.42"}, "bonds_that_tie_it_to_the_surface_Å": {"Y27": [2.21, 2.27, 2.29, 2.3, 2.31, 2.33, 2.58]}, "ligands'_bonds_to_metal_atoms_Å": ["Br: Br143–Y25 2.88, Br143–Y27 3.42, Br143–Y35 2.94", "Br: Br144–Y8 3.47, Br144–Y11 2.92, Br144–Y27 2.89"], "rise_from_its_starting_place_Å": 0.03, "bader_charges_e": {"Y27": 2.38, "Br143": -0.71, "Br144": -0.72, "sum over the ligands": -1.43}, "gap_eV": {"r²SCAN+rVV10": 5.99, "HSE06-D3(BJ)": 6.79}, "band_edges_from_the_vacuum_eV": {"r²SCAN+rVV10": {"highest_filled": -7.94, "lowest_empty": -1.95}, "HSE06-D3(BJ)": {"highest_filled": -8.47, "lowest_empty": -1.68}}, "dipole_e_Å": -0.29, "positions_Å": "Y8 13.29 8.74 14.14; Y11 9.04 8.79 14.09; Y25 13.33 2.27 14.10; Y27 10.64 5.43 14.14; Y35 14.86 5.63 14.08; F57 12.67 6.48 13.93; F61 10.35 7.37 12.92; F93 11.25 3.19 13.99; F99 11.36 5.28 11.96; F100 9.22 4.26 12.83; F122 8.31 6.55 14.28; F126 9.36 4.12 15.38; Br143 13.19 4.31 16.12; Br144 10.71 7.54 16.12"}, {"state": "HBr", "formula": "HBr", "bonded_neighbours_Å": {"H1": "Br2 1.42"}, "bader_charges_e": {"H1": 0.13, "Br2": -0.13}}, {"state": "HF", "formula": "HF", "bonded_neighbours_Å": {"H1": "F2 0.92"}, "bader_charges_e": {"H1": 0.72, "F2": -0.72}}, {"state": "the surface without its Y atom and 3 F", "formula": "Y₃₅F₁₀₅", "other_starts_relaxed_by_dft_lie_higher_by_eV": [0.08, 0.15], "bonded_neighbours_Å": {"F100": "Y27 2.15, Y29 2.22", "F60": "Y11 2.14, Y12 2.28", "F99": "Y12 2.16, Y26 2.18", "F124": "Y11 2.20, Y30 2.24", "F93": "Y25 2.17, Y27 2.21", "Y27": "F100 2.15, F96 2.20, F93 2.21, F103 2.22, F107 2.28, F125 2.28, F102 2.41", "Y11": "F60 2.14, F124 2.20, F70 2.23, F121 2.24, F64 2.25, F66 2.28, F57 2.48", "F56": "Y8 2.17, Y34 2.24"}, "gap_eV": {"r²SCAN+rVV10": 7.24, "HSE06-D3(BJ)": 8.47}, "dipole_e_Å": 0.33, "positions_Å": "Y11 9.01 8.77 13.99; Y27 9.16 2.35 14.03; F56 13.67 7.05 15.16; F60 10.40 7.58 12.88; F93 11.24 2.96 14.44; F99 11.41 5.34 11.85; F100 9.31 4.11 12.81; F124 8.19 6.81 14.54"}, {"state": "YFBr₂", "formula": "YBr₂F", "bonded_neighbours_Å": {"Y1": "F2 1.96, Br3 2.61, Br4 2.61"}, "bader_charges_e": {"Y1": 2.17, "F2": -0.74, "Br3": -0.71, "Br4": -0.71}, "homo_lumo_gap_eV": {"r²SCAN+rVV10": 4.37, "HSE06-D3(BJ)": 4.93}, "positions_Å": "Y1 8.23 8.34 8.35; F2 8.60 9.53 9.86; Br3 9.56 8.69 6.14; Br4 6.44 6.47 8.65"}, {"state": "YF₃", "formula": "YF₃", "bonded_neighbours_Å": {"Y1": "F2 1.99, F4 1.99, F3 1.99"}, "bader_charges_e": {"Y1": 2.32, "F4": -0.77}}, {"state": "SiBr₄", "formula": "SiBr₄", "bonded_neighbours_Å": {"Si1": "Br4 2.19, Br3 2.19, Br5 2.19, Br2 2.19"}, "bader_charges_e": {"Si1": 2.72, "Br5": -0.68}}, {"state": "SiFBr₃", "formula": "SiBr₃F", "bonded_neighbours_Å": {"Si1": "F2 1.58, Br3 2.18, Br4 2.18, Br5 2.18"}, "bader_charges_e": {"Si1": 2.94, "F2": -0.86, "Br5": -0.69}}]}, "run_times": ["r²SCAN+rVV10 relaxation in our DFT code, with the learned potential PET-MAD choosing the steps, 13 runs (140 to 144 atoms): 48 to 105 s each on 16 vCPUs (AMD EPYC, Intel Xeon).", "r²SCAN+rVV10 single point in our DFT code, with a search for lower electronic states, 13 runs (140 to 144 atoms): 97 to 494 s each on 16 vCPUs (AMD EPYC, AMD EPYC 9755, Intel Xeon).", "search for low forms with the learned potential PET-MAD and D3(BJ), 7 runs (140 to 144 atoms): 1,145 to 5,149 s each on 16 vCPUs (AMD EPYC, Intel Xeon).", "search for low forms with the learned potential PET-MAD and D3(BJ) (144 atoms): 2,673 s on 32 vCPUs (AMD EPYC).", "rev-vdW-DF2 single point in our DFT code, with a search for lower electronic states, 5 runs (140 to 144 atoms): 47 to 129 s each on 16 vCPUs (AMD EPYC, AMD EPYC 9755).", "RPBE single point in our DFT code, with a search for lower electronic states, 5 runs (140 to 144 atoms): 35 to 105 s each on 16 vCPUs (AMD EPYC, Intel Xeon).", "HSE06-D3(BJ) single point in our DFT code, with a search for lower electronic states, 2 runs (140 to 144 atoms): 19 to 22 s each on one H200.", "ωB97M-V single point in our DFT code, with a search for lower electronic states, 2 runs (140 to 144 atoms): 54 s each on one H200.", "HSE06-D3(BJ) single point in our DFT code, with a search for lower electronic states (144 atoms): 724 s on 16 vCPUs (Intel Xeon).", "ωB97M-V single point in our DFT code, with a search for lower electronic states (144 atoms): 6,410 s on 16 vCPUs (Intel Xeon).", "HSE06-D3(BJ) single point in our DFT code, with a search for lower electronic states, 2 runs (140 to 144 atoms): 21 to 34 s each on one H100.", "ωB97M-V single point in our DFT code, with a search for lower electronic states, 2 runs (140 to 144 atoms): 56 to 67 s each on one H100.", "search for a molecule's low forms with the learned potential OrbMol-v2, 6 runs (2 to 5 atoms): 9 to 18 s each on 8 vCPUs (AMD EPYC, Intel Xeon).", "r²SCAN+rVV10 relaxation of a molecule in our DFT code, with the learned potential OrbMol-v2 choosing the steps, 6 runs (2 to 5 atoms): 12 to 24 s each on 16 vCPUs (AMD EPYC).", "r²SCAN+rVV10 single point of a molecule in our DFT code, with a search for lower electronic states, 6 runs (2 to 5 atoms): 32 to 78 s each on 8 vCPUs (AMD EPYC, AMD EPYC 9755).", "rev-vdW-DF2 single point of a molecule in our DFT code, with a search for lower electronic states, 6 runs (2 to 5 atoms): 18 to 57 s each on 8 vCPUs (AMD EPYC, Intel Xeon).", "RPBE single point of a molecule in our DFT code, with a search for lower electronic states, 6 runs (2 to 5 atoms): 9 to 44 s each on 8 vCPUs (AMD EPYC, Intel Xeon).", "HSE06-D3(BJ) single point of a molecule in our DFT code, with a search for lower electronic states, 3 runs (2 to 4 atoms): 19 to 25 s each on 8 vCPUs (AMD EPYC).", "ωB97M-V single point of a molecule in our DFT code, with a search for lower electronic states, 3 runs (2 to 4 atoms): 59 to 103 s each on 8 vCPUs (AMD EPYC).", "HSE06-D3(BJ) single point of a molecule in our DFT code, with a search for lower electronic states (4 atoms): 26 s on 16 vCPUs (Intel Xeon).", "ωB97M-V single point of a molecule in our DFT code, with a search for lower electronic states (4 atoms): 111 s on 16 vCPUs (AMD EPYC 9755).", "HSE06-D3(BJ) single point of a molecule in our DFT code, with a search for lower electronic states, 2 runs (5 atoms): 11 s each on one H200.", "ωB97M-V single point of a molecule in our DFT code, with a search for lower electronic states (5 atoms): 17 s on one H100.", "ωB97M-V single point of a molecule in our DFT code, with a search for lower electronic states (5 atoms): 17 s on one H200.", "r²SCAN+rVV10 single point of the bulk crystal in our DFT code, with a search for lower electronic states (16 atoms): 11 s on 16 vCPUs (AMD EPYC).", "rev-vdW-DF2 single point of the bulk crystal in our DFT code, with a search for lower electronic states (16 atoms): 7 s on 16 vCPUs (AMD EPYC).", "RPBE single point of the bulk crystal in our DFT code, with a search for lower electronic states (16 atoms): 6 s on 16 vCPUs (AMD EPYC).", "HSE06-D3(BJ) single point of the bulk crystal in our DFT code, with a search for lower electronic states (16 atoms): 19 s on one H100.", "ωB97M-V single point of the bulk crystal in our DFT code, with a search for lower electronic states (16 atoms): 21 s on one H100."]}